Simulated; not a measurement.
{"formula": "Mo5CrGa2", "space_group": "P-4m2", "property": "plasma frequency and Fermi velocity", "method": {"name": "r²SCAN", "program": "The DFT code and BoltzTraP2 26.3.1", "known_error": "In our tests on 28 metals, its plasma frequencies missed the measured ones by 13% in the median and were mostly too high, most of all in the magnets Fe and FeSn, at 1.7 and 2.6 times the measured."}, "notes": ["BoltzTraP2 interpolated the bands from 180 irreducible k-points. The sums over the Fermi surface are at 300 K, without spin–orbit coupling. The plasma frequency is Drude's, unscreened. All electrons are taken to have one mean free path λ, which isn't calculated. Correlations that make electrons heavier are left out.", "These are the figures of the magnetic order that is given, and can change much with that order.", "The remaining notes are on the crystal's structure and ground state.", "r²SCAN puts the magnetic metals Cr, Fe and Co too low in energy beside many of their compounds, so one that has been made can seem unstable, most of all where that element is among its competing phases.", "r²SCAN can give a metal moments that are too large, or that the real one lacks, and can choose the wrong order."], "structure": {"cell": {"a": 4.918, "c": 4.862}, "sites": [["Mo", "1a", 0, 0, 0], ["Mo", "4k", 0.2487, 0.5, 0.2462], ["Cr", "1d", 0, 0, 0.5], ["Ga", "2g", 0, 0.5, 0.7414]], "relaxed_in": "r²SCAN", "starting_structure": "a calculated one from the Open Quantum Materials Database"}, "values": {"plasma_frequency_eV": 3.71, "rms_fermi_velocity_1e5_m_per_s": 4.13, "resistivity_times_mean_free_path_1e-16_ohm_m2": 15.4, "lowest_plasma_frequency_eV": 3.56, "highest_plasma_frequency_eV": 3.78, "resistivity_times_mean_free_path_along_best_axis_1e-16_ohm_m2": 14.6, "resistivity_times_mean_free_path_along_worst_axis_1e-16_ohm_m2": 17.4, "spin_polarisation_of_current_percent": 20}, "ground_state": {"method": "r²SCAN", "program": "dft", "energy_above_hull_meV_per_atom": 59, "magnetic_order": "ferromagnetic"}, "notes_on_the_results": {"notes": ["The plasma frequency is 3.78 eV in the ab plane and 3.56 along c, with a root mean square of 3.71.", "The resistivity times λ is 14.6 × 10⁻¹⁶ Ω m² in the ab plane and 17.4 along c, with a harmonic mean of 15.4.", "The mean plasma frequency is 2.87 eV for the majority spin and 2.35 eV for the minority spin, which add in squares. In these sums the two spins have 0.28 and 0.18 states per eV and atom, with root-mean-square velocities of 4.11 and 4.16 × 10⁵ m/s. With one relaxation time, the current's spin polarisation is 20%, in favour of the majority spin."]}, "run_times": {"this_property": ["r²SCAN single point with band energies, 3 runs (8 atoms, 768 k-points, spin-polarised): from 17 s (bands at 70 k-points) to 36 s (bands at 320 k-points) on 16 vCPUs (AMD EPYC), summing to 74 s.", "BoltzTraP2, band interpolation and Boltzmann transport, 2 runs (8 atoms): 4 s (11 bands, 70 irreducible k-points) and 11 s (14 bands, 180 irreducible k-points) on 4 vCPUs (Intel Xeon).", "Together these used 21 vCPU-minutes."]}}